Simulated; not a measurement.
{"film": "amorphous In–Ga–Zn oxide (In:Ga:Zn = 1:3:6)", "defect": "an oxygen vacancy", "method": "Plane-wave PAW DFT in VASP 6.6.1, with the potentials In_d, Ga_d_GW, Zn, O and H, at 450 eV, in a periodic amorphous cell of about 72 metal atoms, made self-consistent at the one k-point (¼, ¼, ¼). Each run begins with a rough one in PBEsol, which in a charged cell gives a BRMIX warning, as it starts from neutral atoms. Every run is a single point at a structure that r²SCAN relaxed in our DFT code, in a cell that a learned potential had quenched. A defect's structure is a minimum from a search about one site. It needn't be the lowest there, nor its charge the stable one. The cell has one defect for about 100 O, and a uniform background cancels any charge. Its O are matched to the perfect film's by the least movement, which also names any vacant site, and a distance from the defect is from the nearest of that site and its H. r²SCAN and LAK are meta-GGAs, and HSE06 is a screened hybrid. A shift is a core electron's binding energy, as XPS sees it, less its element's mean in the perfect cell. An initial-state shift has no hole, and is that of the depth of r²SCAN's 1s level, for the metals too. A shift with the hole comes from the cost in total energy of taking an electron from one atom's O 1s, In 3d, Ga 2p or Zn 2p shell and out of the cell, while the valence electrons relax, without spin, and the atoms and the other core electrons are held. That cost less the 1s level's depth is set against its mean over eight O, or two atoms of that metal, drawn at random from the perfect cell, and the difference is added to the initial-state shift. A defect's cell is aligned with the perfect one on the levels of the half of the atoms that lie furthest from the defect. The atoms described are any hydroxyl's O, the nearest metal to any H on metal and, where electrons are trapped, the nearby metal or pair of metals whose spheres gain most s electrons in r²SCAN. Beside an H, those must also match the metals that hold the electrons in our DFT code. If that leaves no O or no metal, the most changed one is added, which is that within 4 Å whose 1s level the defect moves most, up or down. In, Ga and Zn count as bonded to O within 2.65, 2.35 and 2.5 Å, and to H within 2.45, 2.2 and 2.25, and H to O within 1.3.", "film's_making": "The film is modelled by 8 cubic, periodic and stoichiometric cells of 154 atoms, with no surface and no hydrogen of their own. A learned potential cooled each from a melt, at 10 K/ps from 1,900 to 700 K, at no pressure. r²SCAN relaxed the cells to zero pressure, though a cube keeps a shear stress of about 1 GPa, and aged them: it put a vacancy (neutral, and +2) or a proton at each O, or a hydride beside each metal atom, relaxed, undid that and relaxed again, and kept any form that was over 0.04 eV lower with no O–O or metal–metal bond. A wider search can still find lower ones. A sputtered or ALD film isn't made so, and its structure may differ.", "known_errors": "An initial-state shift can have the wrong sign beside a defect: in our first 450 or so defects, r²SCAN's hole added 0.4 to 1.0 eV at a hydroxyl, and took 0.3 to 1.0 eV from a metal with trapped electrons, 0.2 ± 0.1 from a hydride's metal and 0.1 ± 0.2 from an O beside a vacancy. Beside a charged defect that was alone, with no free carriers, the shifts would be roughly 0.2 eV higher for each positive charge and lower for each negative one, which can be 100% of them, and that isn't added. The few drawn atoms leave the zero of the shifts with a hole unsure by about 0.04 eV, or 8% of a shift of 0.5 eV. In five defects' cells, a cutoff of 600 eV or four k-points moved r²SCAN's shifts by at most 0.01 eV, or 2% of their mean size. Between gases, such shifts were within about 5% of those of PySCF with all electrons, though each metal had only two or three gases. No larger cell was tried, and no second code has repeated a film.", "lab_check": "Against hydroxyls' measured O 1s shifts in eight crystalline hydroxides and oxyhydroxides, r²SCAN's were 14% (0.16 eV) off on average, mostly too small, which passes our bar of 25%. LAK's and HSE06's were 12% off. In amorphous InGaZnO₄, ZnGa₂O₄ and ZnAl₂O₄, seven separations of O 1s from a metal's line, less the same in that metal's own oxide, were 92% (0.23 eV) off in r²SCAN, which misses that bar, though the sources themselves scatter by 0.1 to 0.3 eV. The shifts of metal–metal bonds in GaSe and InSe had the right sign and were 33% too small, but are too few for a test. No shift at a vacancy or a hydride was checked.", "series": "XPS shifts: oxygen vacancies in amorphous In–Ga–Zn oxide (In:Ga:Zn = 1:3:6)", "cell": {"name": "cell 8, site 110", "atoms_with_no_defect": "In7 Ga21 Zn42 O84", "side_Å": 12.48, "film's_density_g/cm³": 5.44}, "charge": "+2", "metals_about_the_vacant_site_in_the_perfect_film": "InZn3", "atoms_within_4_Å_of_the_defect_or_described_below,_by_their_numbers_in_this_cell,_xyz_in_Å": "the vacant site: 0.00 0.00 0.00; O 97: 1.46 0.13 -1.52; Zn 64: -0.20 1.23 -1.79; Zn 47: -0.50 -1.90 1.02; Zn 42: 2.12 -0.80 0.14; In 6: -1.14 1.44 1.49; O 108: -2.03 -0.42 1.23; O 144: 0.64 -2.36 -0.64; O 103: -1.72 1.75 -0.63; O 150: 1.21 -1.33 1.88; O 127: 0.84 2.32 1.43; Zn 38: -2.99 0.22 -0.49; In 3: 0.49 -1.67 -2.54; Zn 60: 1.78 0.83 2.43; O 130: -0.72 0.02 -3.24; O 80: 3.21 0.54 1.08; O 142: -2.71 -1.44 -1.60; O 124: -0.04 0.90 3.35; Zn 54: 1.32 3.29 -0.14; O 109: 0.22 3.16 -1.85; Zn 37: 2.85 1.34 -2.10; O 146: -2.06 -3.09 0.92", "about_this_form": ["The film doesn't go back once this defect is undone, so its changes include a lasting rearrangement."], "atoms": [{"line": "O 1s of atom 108", "is": "the most changed O within 4 Å", "neighbours_(and_how_many_O_each_metal_has)": "Zn at 2.04 Å (5 O), Zn at 2.07 Å (4 O), In at 2.08 Å (5 O), Zn at 2.15 Å (4 O)", "from_the_defect_Å": 2.41, "in_the_perfect_film": "Zn at 1.90 Å (4 O), Zn at 1.97 Å (4 O), In at 2.11 Å (6 O)", "moved_from_there_Å": 0.71, "initial-state_shift_in_r²SCAN_eV": 0.33, "of_which_the_change_from_the_perfect_film_eV": 1.19, "shift_with_the_hole_eV": {"r²SCAN": 0.02, "LAK": 0.03, "HSE06": 0.03}}, {"line": "In 3d of atom 6", "is": "the most changed metal within 4 Å", "neighbours": "O at 2.05, 2.08, 2.16, 2.22 and 2.22 Å; nearest metal Zn at 2.97 Å", "from_the_defect_Å": 2.37, "in_the_perfect_film": "O at 2.10, 2.11, 2.15, 2.20, 2.33 and 2.36 Å; nearest metal Zn at 2.94 Å", "moved_from_there_Å": 0.24, "initial-state_shift_in_r²SCAN_eV": 0.22, "of_which_the_change_from_the_perfect_film_eV": 0.66, "shift_with_the_hole_eV": {"r²SCAN": 0.16, "LAK": 0.19, "HSE06": 0.17}}], "other_atoms_within_4_Å": {"columns": "the atom (and its neighbours), its distance from the defect in Å, its initial-state shift in r²SCAN, and the change in that from the perfect film, in eV", "rows": ["O 97 (InZn3) 2.11 0.21 0.21", "Zn 64 (4 O) 2.19 0.32 0.26", "Zn 47 (4 O) 2.21 0.39 0.48", "Zn 42 (5 O, was 4 O) 2.28 -0.20 -0.02", "O 144 (InZn3, was InZn2) 2.52 0.18 0.71", "O 103 (InZn3) 2.53 0.41 0.69", "O 150 (GaZn3, was GaZn2) 2.61 0.16 0.51", "O 127 (In2Zn2) 2.85 0.04 0.38", "Zn 38 (4 O) 3.04 0.05 0.57", "In 3 (5 O) 3.08 0.70 0.43", "Zn 60 (5 O, was 4 O) 3.13 -0.03 -0.17", "O 130 (InGaZn2) 3.32 0.51 -0.06", "O 80 (GaZn3) 3.43 -0.42 -0.27", "O 142 (Ga2Zn) 3.45 0.42 0.19", "O 124 (InGaZn) 3.47 -0.29 0.02", "Zn 54 (4 O) 3.54 -0.42 0.04", "O 109 (GaZn3) 3.67 0.51 0.04", "Zn 37 (4 O) 3.79 0.22 -0.13", "O 146 (Ga2Zn2, was Ga2Zn) 3.83 0.35 -0.09"]}, "initial-state_shifts_in_r²SCAN_of_the_cell's_83_O": {"mean_change_from_the_perfect_film_of_the_12_within_4_Å_eV": 0.29, "greatest_eV": {"here": 1.1, "at_the_same_sites_in_the_perfect_film": 1.15}, "number_over_+0.8_eV": {"here": 1, "at_the_same_sites_in_the_perfect_film": 1}}, "rough_addition_to_the_shifts_beside_the_defect_if_it_were_alone,_with_no_background_or_free_carriers,_as_a_point_charge_in_the_film's_calculated_static_permittivity_eV": 0.46, "mean_seconds_for_one_hole_on_16_vCPUs,_with_the_last_two_starting_from_r²SCAN's_orbitals": {"the start in PBEsol": 216, "r²SCAN": 270, "LAK": 372, "HSE06": 2026}, "run_times": ["r²SCAN ground state, with core levels and field gradients, in VASP, 2 runs (153 to 154 atoms): 424 to 494 s each on 16 vCPUs (AMD EPYC, Intel Xeon).", "single points with a core hole in r²SCAN, then LAK, then HSE06, in VASP, 2 runs (153 atoms): 2,304 to 3,465 s each on 16 vCPUs (Intel Xeon).", "LAK ground state, with core levels and field gradients, in VASP (153 atoms): 799 s on 16 vCPUs (AMD EPYC).", "HSE06 ground state, with core levels and field gradients, in VASP (153 atoms): 3,148 s on 16 vCPUs (AMD EPYC)."]}